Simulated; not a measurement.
{"formula": "YGa5Al", "space_group": "P4/mmm", "property": "plasma frequency and Fermi velocity", "method": {"name": "r²SCAN", "program": "The DFT code and BoltzTraP2 26.3.1", "known_error": "In our tests on 28 metals, its plasma frequencies missed the measured ones by 13% in the median and were mostly too high, most of all in the magnets Fe and FeSn, at 1.7 and 2.6 times the measured."}, "notes": ["BoltzTraP2 interpolated the bands from 2400 irreducible k-points. The sums over the Fermi surface are at 300 K, without spin–orbit coupling. The plasma frequency is Drude's, unscreened. All electrons are taken to have one mean free path λ, which isn't calculated. Correlations that make electrons heavier are left out."], "values": {"plasma_frequency_eV": 7.02, "rms_fermi_velocity_1e5_m_per_s": 10.4, "resistivity_times_mean_free_path_1e-16_ohm_m2": 10.9, "lowest_plasma_frequency_eV": 6.86, "highest_plasma_frequency_eV": 7.34, "resistivity_times_mean_free_path_along_best_axis_1e-16_ohm_m2": 9.69, "resistivity_times_mean_free_path_along_worst_axis_1e-16_ohm_m2": 11.7}, "structure": {"cell": {"a": 4.469, "c": 6.786}, "sites": [["Y", "1a", 0, 0, 0], ["Ga", "1c", 0.5, 0.5, 0], ["Ga", "4i", 0, 0.5, 0.2977], ["Al", "1b", 0, 0, 0.5]], "relaxed_in": "r²SCAN", "starting_structure": "a calculated one from the Alexandria database"}, "ground_state": {"method": "r²SCAN", "program": "dft", "energy_above_hull_meV_per_atom": 93, "magnetic_order": "none"}, "notes_on_the_results": {"notes": ["The plasma frequency is 6.86 eV in the ab plane and 7.34 along c, with a root mean square of 7.02. On their own k-mesh, these sums have 0.34 states per eV and atom at the Fermi level.", "The resistivity times λ is 11.7 × 10⁻¹⁶ Ω m² in the ab plane and 9.69 along c, with a harmonic mean of 10.9."]}, "run_times": {"this_property": ["r²SCAN single point with band energies, 2 runs (7 atoms, 384 k-points): 12 s (bands at 72 k-points) and 13 s (bands at 160 k-points) on 4 vCPUs (AMD EPYC).", "r²SCAN single point with band energies, 7 runs (7 atoms, 384 k-points): from 4 s (bands at 360 k-points) to 22 s (bands at 2,400 k-points) on 16 vCPUs (AMD EPYC), summing to 69 s.", "BoltzTraP2, band interpolation and Boltzmann transport, 5 runs (7 atoms, 4 bands): from 10 s (160 irreducible k-points) to 43 s (2,400 irreducible k-points) on 4 vCPUs (Intel Xeon), summing to 88 s.", "Together these used 26 vCPU-minutes."]}}